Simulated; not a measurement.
{"formula": "NaIO2F2", "space_group": "Cmcm", "property": "Seebeck coefficient against doping and temperature", "of": {"carriers": "holes"}, "method": {"name": "Boltzmann equation at a constant relaxation time, on HSE06's bands with spin–orbit coupling, as our own script fitted them to its levels and r²SCAN's", "program": "The DFT code and BoltzTraP2 26.3.1", "known_error": "In our only tests with gaps over 1 eV in r²SCAN, on three oxides and TiCoSb, whose gaps reach 2.2 eV, it fell short of all 14 measured coefficients, typically by a third."}, "notes": ["BoltzTraP2 interpolated the bands from 484 k-points that symmetry leaves distinct, and misses further points near the edges by about 2 meV.", "Each mass is that of one parabolic band with as many holes and the same conductivity or Seebeck coefficient.", "While one sign of carrier conducts, the coefficient depends on how the relaxation time changes with energy, and not on its length. The second set of values has scattering in proportion to the density of states, which in doped crystals missed measurements by more, nearly always falling short, and sometimes had the wrong sign.", "Doping only moves the Fermi level in the static crystal's bands, which is crude at 10²¹ per cm³. Phonon drag and polarons are left out, and whether the crystal can be so doped or so heated isn't calculated.", "The remaining notes are on the crystal's structure and ground state.", "The gap of a halide in r²SCAN is typically 25 to 35% too narrow, by our tests."], "caution": "Some of these results are doubtful; see the notes after them.", "values": {"net_doping_per_cm3": [1e+18, 1e+19, 1e+20, 1e+21], "seebeck_coefficient_microvolt_per_K": {"300 K": [792, 593, 395, 198], "600 K": [839, 641, 442, 242], "900 K": [860, 661, 463, 262]}, "seebeck_coefficient_with_scattering_by_density_of_states_microvolt_per_K": {"300 K": [786, 588, 391, 202], "600 K": [860, 662, 463, 266], "900 K": [887, 689, 490, 291]}, "seebeck_coefficient_by_axis_microvolt_per_K": {"a": {"300 K": [746, 548, 349, 147], "600 K": [781, 583, 384, 181], "900 K": [806, 607, 408, 208]}, "b": {"300 K": [766, 568, 370, 175], "600 K": [807, 609, 410, 209], "900 K": [841, 643, 445, 246]}, "c": {"300 K": [797, 599, 400, 203], "600 K": [844, 645, 446, 246], "900 K": [863, 664, 466, 265]}}, "conductivity_over_relaxation_time_1e18_per_ohm_m_s": {"300 K": [0.012, 0.12, 1.2, 12], "600 K": [0.011, 0.11, 1.1, 11], "900 K": [0.011, 0.11, 1.1, 10]}, "conductivity_over_relaxation_time_by_axis_1e18_per_ohm_m_s": {"a": {"300 K": [0.0036, 0.036, 0.36, 3.1], "600 K": [0.0022, 0.022, 0.21, 1.9], "900 K": [0.0015, 0.015, 0.15, 1.4]}, "b": {"300 K": [0.0005, 0.005, 0.05, 0.46], "600 K": [0.00037, 0.0037, 0.036, 0.34], "900 K": [0.0003, 0.003, 0.03, 0.28]}, "c": {"300 K": [0.033, 0.33, 3.3, 33], "600 K": [0.032, 0.32, 3.2, 31], "900 K": [0.03, 0.3, 3.0, 30]}}, "fermi_level_below_the_valence_band_top_eV": {"300 K": [-0.18, -0.12, -0.06, 0.01], "600 K": [-0.41, -0.29, -0.17, -0.04], "900 K": [-0.64, -0.46, -0.28, -0.09]}, "conductivity_mass_in_electron_masses": {"300 K": [2.3, 2.3, 2.3, 2.3], "600 K": [2.5, 2.5, 2.5, 2.5], "900 K": [2.7, 2.7, 2.7, 2.7]}, "seebeck_mass_in_electron_masses": {"300 K": [10, 10, 10, 9.4], "600 K": [7.3, 7.3, 7.2, 6.9], "900 K": [5.7, 5.7, 5.7, 5.4]}, "highest_power_factor_over_relaxation_time_1e10_W_per_m_K2_s": {"300 K": 47, "600 K": 66, "900 K": 72}, "doping_at_that_power_factor_per_cm3": {"300 K": 1e+21, "600 K": 1e+21, "900 K": 1e+21}, "seebeck_coefficient_at_that_power_factor_microvolt_per_K": {"300 K": 198, "600 K": 242, "900 K": 262}, "gap_of_these_bands_eV": 5.94}, "structure": {"cell": {"a": 6.965, "b": 7.29, "c": 7.343}, "sites": [["Na", "4a", 0, 0, 0], ["I", "4c", 0, 0.464, 0.25], ["O", "8f", 0, 0.3112, 0.0606], ["F", "8g", 0.2073, 0.9642, 0.25]], "relaxed_in": "r²SCAN", "starting_structure": "a measured one from the Crystallography Open Database"}, "ground_state": {"method": "r²SCAN", "program": "dft", "energy_above_hull_meV_per_atom": 0, "magnetic_order": "none"}, "notes_on_the_results": {"notes": ["The bands are r²SCAN's, corrected by a fit to HSE06's own levels at 54 k-points. Near the edges the fit misses a point that is left out of it by about 10 meV, on average.", "The bands have a gap of 5.94 eV, against a gap of 4.90 eV in r²SCAN with spin–orbit coupling.", "Within 0.3 eV of their top, the valence bands have maxima at a point near k = (0.51, 0.46, 0.42) (2 valleys). Here k is in the reciprocal axes of the conventional cell. Valleys with a barrier of under 15 meV between them count as one.", "The values without an axis are for grains of all orientations side by side. It can conduct under 5% as well along a and along b as it does at best, so the coefficient there is of little use.", "The highest power factor is sought among the dopings of 10¹⁷ to 10²¹ per cm³ that give the coefficient the carriers' own sign, and leave the Fermi level within 0.5 eV of the gap. At 300, 600 and 900 K it is still rising at one of those limits."]}, "run_times": {"this_property": ["r²SCAN+SOC single point with band energies, 6 runs (12 atoms, 75 k-points): from 7 s (bands at 12 k-points) to 28 s (bands at 125 k-points) on 16 vCPUs (AMD EPYC), summing to 2.1 min.", "Gaussian-process model of a hybrid's correction to the bands, 4 runs: 5 to 6 s each on 4 vCPUs (Intel Xeon), summing to 21 s.", "HSE06+SOC single point with band energies, 3 runs (12 atoms, 32 k-points, light settings): from 53 s (bands at 12 k-points) to 75 s (bands at 18 k-points) on 16 vCPUs (AMD EPYC), summing to 3.2 min.", "BoltzTraP2, band interpolation and Boltzmann transport (12 atoms, 12 bands, 484 irreducible k-points): 6 s on 4 vCPUs (Intel Xeon).", "BoltzTraP2, band interpolation and search for valleys (12 atoms, 12 bands, 484 irreducible k-points): 3 s on 4 vCPUs (Intel Xeon).", "Together these used 87 vCPU-minutes."]}}